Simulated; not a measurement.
{"material": "amorphous Al₀.₉Ga₀.₁O₀.₉₁N₀.₃₉ on GaN", "family": "amorphous insulators on GaN and silicon carbide", "design": {"channel": "GaN", "host": "Al", "guest": "Ga", "share": 0.1, "nitrogen": 0.3}, "what": "one periodic stack of amorphous Al₀.₉Ga₀.₁O₀.₉₁N₀.₃₉ and GaN(0001), with two interfaces", "formula": "Al54Ga126H18N146O60", "method": "Quenched from the melt with the learned potential PET-MAD, and partly relaxed in r²SCAN with the channel's inner planes held. The barriers use this stack's line-up, HSE06 edges for the channel, and dielectric-dependent PBE0 edges for the vibrating glass. The channel is two mirrored halves, whose backs are capped with hydrogen and face each other across a gap.", "check_against_measurements": {"summary": "Barriers for holes were compared with 18 photoemission values from three groups, mostly of simple oxides on GaN. A change of insulator within one group's values was 0.63 eV off, against 1.03 eV for predicting no change, but among the metal oxides alone it was hardly better than predicting no change. Barriers for electrons failed the same check (1.6 eV off, no better than no change), and oxynitrides, the interface's own dipole and the other properties are unchecked.", "properties": {"barrier for holes": {"bar": "missed, with an error in a change of 0.63 eV, where 0.5 was allowed and predicting no change gives 1.03", "least_change_taken_as_resolved": "0.65 eV"}}, "failed": {"barrier for electrons": "an error in a change of 1.63 eV, against a bar of 0.50 and 1.60 for predicting no change"}}, "known_limit": "Against 12 measured cases on GaN and SiC, ten of this method's conduction edges were within about 0.8 eV, as often high as low. MgO's was about 3 eV too low, and that of an oxide of Al and Ti 1.5 eV too high. So a change in the barrier for electrons between insulators was no better than predicting none.", "caveats": ["By our own rule, a cell is partly crystallised if its cations' strongest Bragg peak is over half a perfect crystal's. Glassy ones have 0.15 to 0.4 of it, and some lie between.", "The hybrid's gaps of these glasses can miss those of real films by about 2 eV either way. Silica's is 9.9 eV against a measured 8.9 (Afanas'ev and Stesmans, 2000), and MgO's barriers on GaN are 2.3 eV for holes and 0.1 for electrons, against a measured 1.2 and 2.8 (Supardan and colleagues, 2019)."], "against_photoemission": "This very pair wasn't compared. In the check's Al₂O₃ on GaN, the insulator's conduction edge over the channel's valence edge is 0.13 eV above the median of 3 series of measurements (whose values span 0.8 eV), and the barrier for holes is within 0.1 eV of the median of 2 series of measurements (whose values span 0.8 eV). Nitrogen moves the valence edge, and this design may miss by another amount.", "quench_ps": 13.8, "partly_crystallised": false, "strongest_bragg_peak_of_the_cations": 0.239, "barriers_ev": {"electrons": 1.398, "holes": 0.562}, "r2scan_gap_at_one_k_point_ev": 1.275, "largest_force_left_ev_angstrom": 0.151, "structure_from_learned_potential": {"lattice_angstrom": [[9.567, 5.524, 0.0], [-9.567, 5.524, 0.0], [0.0, 0.0, 45.853]], "sites_fractional": [["Ga", 0.9968, 0.4966, 0.6113], ["Ga", 0.1662, 0.8313, 0.6147], ["Ga", 0.0057, 0.0025, 0.6128], ["Ga", 0.1681, 0.3341, 0.6118], ["Ga", 0.3313, 0.667, 0.6131], ["Ga", 0.3359, 0.1703, 0.6084], ["Ga", 0.5044, 0.5056, 0.6084], ["Ga", 0.6626, 0.8344, 0.6132], ["Ga", 0.4998, 0.0019, 0.6143], ["Ga", 0.67, 0.3362, 0.6089], ["Ga", 0.8373, 0.6703, 0.6097], ["Ga", 0.8353, 0.1647, 0.613], ["N", 0.164, 0.6655, 0.5987], ["N", 0.3328, 0.999, 0.5986], ["N", 0.1671, 0.1678, 0.597], ["N", 0.3347, 0.5022, 0.5976], ["N", 0.4976, 0.8347, 0.5984], ["N", 0.5022, 0.3376, 0.5962], ["N", 0.6701, 0.6733, 0.5976], ["N", 0.8348, 0.9972, 0.5996], ["N", 0.6681, 0.1643, 0.5979], ["N", 0.8372, 0.5038, 0.5962], ["N", 0.0051, 0.8379, 0.5984], ["N", 0.9994, 0.3311, 0.5977], ["Ga", 0.1664, 0.6668, 0.5559], ["Ga", 0.3335, 0.9986, 0.5557], ["Ga", 0.1661, 0.1668, 0.5548], ["Ga", 0.3327, 0.5005, 0.5551], ["Ga", 0.4995, 0.8336, 0.5559], ["Ga", 0.5004, 0.3339, 0.554], ["Ga", 0.6675, 0.6685, 0.5548], ["Ga", 0.8335, 0.9995, 0.556], ["Ga", 0.6666, 0.165, 0.5555], ["Ga", 0.8345, 0.5005, 0.5543], ["Ga", 0.0019, 0.8348, 0.5555], ["Ga", 0.9996, 0.3328, 0.5553], ["N", 0.0, 0.5, 0.5413], ["N", 0.1667, 0.8333, 0.5413], ["N", 0.0, 0.0, 0.5413], ["N", 0.1667, 0.3333, 0.5413], ["N", 0.3333, 0.6667, 0.5413], ["N", 0.3333, 0.1667, 0.5413], ["N", 0.5, 0.5, 0.5413], ["N", 0.6667, 0.8333, 0.5413], ["N", 0.5, 0.0, 0.5413], ["N", 0.6667, 0.3333, 0.5413], ["N", 0.8333, 0.6667, 0.5413], ["N", 0.8333, 0.1667, 0.5413], ["Ga", 0.0, 0.5, 0.4986], ["Ga", 0.1667, 0.8333, 0.4986], ["Ga", 0.0, 0.0, 0.4986], ["Ga", 0.1667, 0.3333, 0.4986], ["Ga", 0.3333, 0.6667, 0.4986], ["Ga", 0.3333, 0.1667, 0.4986], ["Ga", 0.5, 0.5, 0.4986], ["Ga", 0.6667, 0.8333, 0.4986], ["Ga", 0.5, 0.0, 0.4986], ["Ga", 0.6667, 0.3333, 0.4986], ["Ga", 0.8333, 0.6667, 0.4986], ["Ga", 0.8333, 0.1667, 0.4986], ["N", 0.1667, 0.6667, 0.4847], ["N", 0.3333, 1.0, 0.4847], ["N", 0.1667, 0.1667, 0.4847], ["N", 0.3333, 0.5, 0.4847], ["N", 0.5, 0.8333, 0.4847], ["N", 0.5, 0.3333, 0.4847], ["N", 0.6667, 0.6667, 0.4847], ["N", 0.8333, 1.0, 0.4847], ["N", 0.6667, 0.1667, 0.4847], ["N", 0.8333, 0.5, 0.4847], ["N", 0.0, 0.8333, 0.4847], ["N", 1.0, 0.3333, 0.4847], ["Ga", 0.1667, 0.6667, 0.442], ["Ga", 0.3333, 1.0, 0.442], ["Ga", 0.1667, 0.1667, 0.442], ["Ga", 0.3333, 0.5, 0.442], ["Ga", 0.5, 0.8333, 0.442], ["Ga", 0.5, 0.3333, 0.442], ["Ga", 0.6667, 0.6667, 0.442], ["Ga", 0.8333, 1.0, 0.442], ["Ga", 0.6667, 0.1667, 0.442], ["Ga", 0.8333, 0.5, 0.442], ["Ga", 0.0, 0.8333, 0.442], ["Ga", 1.0, 0.3333, 0.442], ["N", 0.0, 0.5, 0.428], ["N", 0.1667, 0.8333, 0.428], ["N", 0.0, 0.0, 0.428], ["N", 0.1667, 0.3333, 0.428], ["N", 0.3333, 0.6667, 0.428], ["N", 0.3333, 0.1667, 0.428], ["N", 0.5, 0.5, 0.428], ["N", 0.6667, 0.8333, 0.428], ["N", 0.5, 0.0, 0.428], ["N", 0.6667, 0.3333, 0.428], ["N", 0.8333, 0.6667, 0.428], ["N", 0.8333, 0.1667, 0.428], ["Ga", 0.0, 0.5, 0.3853], ["Ga", 0.1667, 0.8333, 0.3853], ["Ga", 0.0, 0.0, 0.3853], ["Ga", 0.1667, 0.3333, 0.3853], ["Ga", 0.3333, 0.6667, 0.3853], ["Ga", 0.3333, 0.1667, 0.3853], ["Ga", 0.5, 0.5, 0.3853], ["Ga", 0.6667, 0.8333, 0.3853], ["Ga", 0.5, 0.0, 0.3853], ["Ga", 0.6667, 0.3333, 0.3853], ["Ga", 0.8333, 0.6667, 0.3853], ["Ga", 0.8333, 0.1667, 0.3853], ["N", 0.1667, 0.6667, 0.3714], ["N", 0.3333, 1.0, 0.3714], ["N", 0.1667, 0.1667, 0.3714], ["N", 0.3333, 0.5, 0.3714], ["N", 0.5, 0.8333, 0.3714], ["N", 0.5, 0.3333, 0.3714], ["N", 0.6667, 0.6667, 0.3714], ["N", 0.8333, 1.0, 0.3714], ["N", 0.6667, 0.1667, 0.3714], ["N", 0.8333, 0.5, 0.3714], ["N", 0.0, 0.8333, 0.3714], ["N", 1.0, 0.3333, 0.3714], ["H", 0.3333, 1.0, 0.3491], ["H", 0.1667, 0.1667, 0.3491], ["H", 0.3333, 0.5, 0.3491], ["H", 0.5, 0.8333, 0.3491], ["H", 0.6667, 0.6667, 0.3491], ["H", 0.6667, 0.1667, 0.3491], ["H", 0.8333, 0.5, 0.3491], ["H", 0.0, 0.8333, 0.3491], ["H", 1.0, 0.3333, 0.3491], ["Ga", 0.0033, 0.5044, 0.9982], ["Ga", 0.168, 0.8344, 0.0019], ["Ga", 0.009, 0.0124, 0.0001], ["Ga", 0.1745, 0.3399, 0.0006], ["Ga", 0.3424, 0.6681, 0.0011], ["Ga", 0.3345, 0.168, 0.0003], ["Ga", 0.5106, 0.5028, 0.0004], ["Ga", 0.6719, 0.8363, 0.0002], ["Ga", 0.5008, 0.0017, 0.0016], ["Ga", 0.6732, 0.3394, 0.9986], ["Ga", 0.8397, 0.675, 0.9975], ["Ga", 0.8354, 0.1747, 0.0006], ["N", 0.1724, 0.6697, 0.0136], ["N", 0.3348, 0.9985, 0.015], ["N", 0.1708, 0.1743, 0.0154], ["N", 0.3402, 0.5029, 0.015], ["N", 0.5066, 0.8377, 0.0142], ["N", 0.5049, 0.3312, 0.0141], ["N", 0.6751, 0.6747, 0.0145], ["N", 0.8365, 0.0059, 0.0131], ["N", 0.6674, 0.1702, 0.0133], ["N", 0.8386, 0.505, 0.0135], ["N", 0.0058, 0.8423, 0.013], ["N", 0.0044, 0.3378, 0.013], ["Ga", 0.1671, 0.6665, 0.0566], ["Ga", 0.3333, 0.0, 0.0572], ["Ga", 0.1673, 0.1677, 0.0571], ["Ga", 0.3344, 0.4999, 0.057], ["Ga", 0.501, 0.8336, 0.0569], ["Ga", 0.5009, 0.333, 0.0564], ["Ga", 0.668, 0.6676, 0.0565], ["Ga", 0.8336, 0.0005, 0.0564], ["Ga", 0.6668, 0.168, 0.0566], ["Ga", 0.834, 0.5008, 0.0559], ["Ga", 0.9998, 0.834, 0.0563], ["Ga", 0.0012, 0.3344, 0.0563], ["N", 0.0, 0.5, 0.0706], ["N", 0.1667, 0.8333, 0.0706], ["N", 0.0, 0.0, 0.0706], ["N", 0.1667, 0.3333, 0.0706], ["N", 0.3333, 0.6667, 0.0706], ["N", 0.3333, 0.1667, 0.0706], ["N", 0.5, 0.5, 0.0706], ["N", 0.6667, 0.8333, 0.0706], ["N", 0.5, 0.0, 0.0706], ["N", 0.6667, 0.3333, 0.0706], ["N", 0.8333, 0.6667, 0.0706], ["N", 0.8333, 0.1667, 0.0706], ["Ga", 0.0, 0.5, 0.1133], ["Ga", 0.1667, 0.8333, 0.1133], ["Ga", 0.0, 0.0, 0.1133], ["Ga", 0.1667, 0.3333, 0.1133], ["Ga", 0.3333, 0.6667, 0.1133], ["Ga", 0.3333, 0.1667, 0.1133], ["Ga", 0.5, 0.5, 0.1133], ["Ga", 0.6667, 0.8333, 0.1133], ["Ga", 0.5, 0.0, 0.1133], ["Ga", 0.6667, 0.3333, 0.1133], ["Ga", 0.8333, 0.6667, 0.1133], ["Ga", 0.8333, 0.1667, 0.1133], ["N", 0.1667, 0.6667, 0.1272], ["N", 0.3333, 1.0, 0.1272], ["N", 0.1667, 0.1667, 0.1272], ["N", 0.3333, 0.5, 0.1272], ["N", 0.5, 0.8333, 0.1272], ["N", 0.5, 0.3333, 0.1272], ["N", 0.6667, 0.6667, 0.1272], ["N", 0.8333, 1.0, 0.1272], ["N", 0.6667, 0.1667, 0.1272], ["N", 0.8333, 0.5, 0.1272], ["N", 0.0, 0.8333, 0.1272], ["N", 1.0, 0.3333, 0.1272], ["Ga", 0.1667, 0.6667, 0.1699], ["Ga", 0.3333, 1.0, 0.1699], ["Ga", 0.1667, 0.1667, 0.1699], ["Ga", 0.3333, 0.5, 0.1699], ["Ga", 0.5, 0.8333, 0.1699], ["Ga", 0.5, 0.3333, 0.1699], ["Ga", 0.6667, 0.6667, 0.1699], ["Ga", 0.8333, 1.0, 0.1699], ["Ga", 0.6667, 0.1667, 0.1699], ["Ga", 0.8333, 0.5, 0.1699], ["Ga", 0.0, 0.8333, 0.1699], ["Ga", 1.0, 0.3333, 0.1699], ["N", 0.0, 0.5, 0.1839], ["N", 0.1667, 0.8333, 0.1839], ["N", 0.0, 0.0, 0.1839], ["N", 0.1667, 0.3333, 0.1839], ["N", 0.3333, 0.6667, 0.1839], ["N", 0.3333, 0.1667, 0.1839], ["N", 0.5, 0.5, 0.1839], ["N", 0.6667, 0.8333, 0.1839], ["N", 0.5, 0.0, 0.1839], ["N", 0.6667, 0.3333, 0.1839], ["N", 0.8333, 0.6667, 0.1839], ["N", 0.8333, 0.1667, 0.1839], ["Ga", 0.0, 0.5, 0.2266], ["Ga", 0.1667, 0.8333, 0.2266], ["Ga", 0.0, 0.0, 0.2266], ["Ga", 0.1667, 0.3333, 0.2266], ["Ga", 0.3333, 0.6667, 0.2266], ["Ga", 0.3333, 0.1667, 0.2266], ["Ga", 0.5, 0.5, 0.2266], ["Ga", 0.6667, 0.8333, 0.2266], ["Ga", 0.5, 0.0, 0.2266], ["Ga", 0.6667, 0.3333, 0.2266], ["Ga", 0.8333, 0.6667, 0.2266], ["Ga", 0.8333, 0.1667, 0.2266], ["N", 0.1667, 0.6667, 0.2405], ["N", 0.3333, 1.0, 0.2405], ["N", 0.1667, 0.1667, 0.2405], ["N", 0.3333, 0.5, 0.2405], ["N", 0.5, 0.8333, 0.2405], ["N", 0.5, 0.3333, 0.2405], ["N", 0.6667, 0.6667, 0.2405], ["N", 0.8333, 1.0, 0.2405], ["N", 0.6667, 0.1667, 0.2405], ["N", 0.8333, 0.5, 0.2405], ["N", 0.0, 0.8333, 0.2405], ["N", 1.0, 0.3333, 0.2405], ["H", 0.3333, 1.0, 0.2628], ["H", 0.1667, 0.1667, 0.2628], ["H", 0.3333, 0.5, 0.2628], ["H", 0.5, 0.8333, 0.2628], ["H", 0.6667, 0.6667, 0.2628], ["H", 0.6667, 0.1667, 0.2628], ["H", 0.8333, 0.5, 0.2628], ["H", 0.0, 0.8333, 0.2628], ["H", 1.0, 0.3333, 0.2628], ["O", 0.2154, 0.3484, 0.9596], ["O", 0.05, 0.1979, 0.7072], ["O", 0.3954, 0.7981, 0.8011], ["O", 0.8584, 0.262, 0.7391], ["O", 0.6091, 0.0349, 0.7627], ["N", 0.8382, 0.1562, 0.6562], ["Al", 0.8492, 0.6586, 0.732], ["Al", 0.4234, 0.2348, 0.7214], ["Al", 0.6794, 0.235, 0.8643], ["O", 0.9997, 0.0689, 0.9608], ["O", 0.8926, 0.7578, 0.7679], ["O", 0.1395, 0.0442, 0.7543], ["N", 0.0446, 0.9912, 0.811], ["Al", 0.6996, 0.9533, 0.7781], ["N", 0.7089, 0.7201, 0.8781], ["Al", 0.9883, 0.7511, 0.9332], ["O", 0.9862, 0.4628, 0.6531], ["Al", 0.3144, 0.9853, 0.9475], ["O", 0.9404, 0.61, 0.9059], ["Al", 0.8627, 0.8896, 0.8936], ["O", 0.7479, 0.7777, 0.8155], ["N", 0.5254, 0.5037, 0.9606], ["Al", 0.4705, 0.5292, 0.7286], ["O", 0.0391, 0.0313, 0.6549], ["O", 0.8596, 0.0451, 0.9087], ["Al", 0.9621, 0.4559, 0.735], ["N", 0.1172, 0.595, 0.762], ["O", 0.8129, 0.1748, 0.9586], ["Al", 0.4529, 0.4099, 0.8211], ["O", 0.7378, 0.4255, 0.8612], ["Al", 0.1903, 0.9412, 0.7303], ["O", 0.9345, 0.3385, 0.9089], ["N", 0.0252, 0.7946, 0.7147], ["O", 0.8749, 0.9552, 0.8573], ["Ga", 0.641, 0.6432, 0.7868], ["N", 0.5035, 0.8025, 0.8508], ["Al", 0.5253, 0.1917, 0.6704], ["O", 0.7311, 0.0098, 0.814], ["Al", 0.2476, 0.7712, 0.7817], ["O", 0.673, 0.8857, 0.958], ["Al", 0.6783, 0.4979, 0.668], ["N", 0.3133, 0.0675, 0.7026], ["Al", 0.1222, 0.4297, 0.8426], ["Al", 0.1073, 0.4373, 0.7837], ["Al", 0.7492, 0.4301, 0.8223], ["O", 0.701, 0.2524, 0.8212], ["Al", 0.6837, 0.84, 0.8465], ["O", 0.5684, 0.6859, 0.7052], ["O", 0.106, 0.3088, 0.7587], ["Al", 0.4306, 0.9152, 0.835], ["Al", 0.9701, 0.719, 0.678], ["Al", 0.3364, 0.8328, 0.6725], ["N", 0.4977, 0.0077, 0.6569], ["Ga", 0.543, 0.8221, 0.726], ["N", 0.1745, 0.3339, 0.6533], ["N", 0.1032, 0.4777, 0.7078], ["N", 0.5473, 0.2231, 0.7481], ["Al", 0.1792, 0.1802, 0.9459], ["O", 0.3481, 0.1911, 0.6496], ["Al", 0.8046, 0.5955, 0.8807], ["Al", 0.8182, 0.1886, 0.8221], ["Al", 0.3746, 0.5049, 0.9477], ["O", 0.5181, 0.0655, 0.8605], ["N", 0.3597, 0.6664, 0.9589], ["Al", 0.9136, 0.8475, 0.8335], ["O", 0.938, 0.7195, 0.8528], ["O", 0.2094, 0.0549, 0.8536], ["Al", 0.4952, 0.0275, 0.8978], ["O", 0.5083, 0.3445, 0.6892], ["Al", 0.7801, 0.2822, 0.934], ["Al", 0.6833, 0.5154, 0.9459], ["Al", 0.9382, 0.2007, 0.8856], ["N", 0.1044, 0.2698, 0.8622], ["Al", 0.3604, 0.3553, 0.6668], ["Al", 0.3893, 0.6562, 0.8244], ["Al", 0.3447, 0.7184, 0.8795], ["O", 0.8, 0.5729, 0.6969], ["N", 0.6766, 0.3447, 0.6492], ["N", 0.842, 0.6758, 0.9575], ["Al", 0.4998, 0.8395, 0.9458], ["O", 0.4374, 0.4082, 0.8609], ["O", 0.8745, 0.0208, 0.7615], ["Al", 0.1366, 0.1538, 0.8347], ["Ga", 0.1969, 0.0153, 0.67], ["Al", 0.9713, 0.642, 0.7805], ["Al", 0.2089, 0.3786, 0.7228], ["Al", 0.4638, 0.0602, 0.7724], ["Al", 0.4827, 0.6604, 0.6708], ["O", 0.2186, 0.2078, 0.9075], ["Al", 0.2793, 0.3639, 0.8823], ["O", 0.3366, 0.0129, 0.9095], ["O", 0.4687, 0.859, 0.9083], ["N", 0.844, 0.5069, 0.7521], ["O", 0.3032, 0.9171, 0.7565], ["O", 0.3906, 0.0297, 0.8088], ["Al", 0.8141, 0.3128, 0.6656], ["O", 0.9873, 0.3152, 0.8103], ["Ga", 0.2518, 0.2362, 0.7706], ["N", 0.3461, 0.3297, 0.7374], ["O", 0.1682, 0.8038, 0.9532], ["O", 0.5189, 0.5195, 0.6512], ["N", 0.1612, 0.8309, 0.6573], ["Al", 0.0668, 0.6752, 0.8386], ["O", 0.6826, 0.2293, 0.6947], ["O", 0.463, 0.9715, 0.9602], ["Al", 0.6533, 0.4104, 0.7624], ["O", 0.63, 0.5554, 0.7469], ["O", 0.8161, 0.1915, 0.8606], ["Al", 0.662, 0.0024, 0.6704], ["N", 0.3701, 0.7887, 0.7098], ["O", 0.036, 0.5156, 0.9589], ["O", 0.0397, 0.5183, 0.8589], ["N", 0.6234, 0.4544, 0.8007], ["Ga", 0.1863, 0.0277, 0.8933], ["O", 0.9224, 0.5415, 0.8125], ["O", 0.3333, 0.5543, 0.7436], ["O", 0.2597, 0.7923, 0.855], ["O", 0.626, 0.8321, 0.6543], ["Al", 0.6721, 0.1554, 0.7303], ["O", 0.2165, 0.5313, 0.8116], ["Al", 0.98, 0.9443, 0.7738], ["Al", 0.1569, 0.4902, 0.6685], ["O", 0.6733, 0.9999, 0.7098], ["O", 0.6637, 0.4979, 0.9077], ["Al", 0.0257, 0.5173, 0.8972], ["O", 0.4753, 0.5743, 0.8089], ["N", 0.0171, 0.8971, 0.9096], ["N", 0.2839, 0.2613, 0.8096], ["O", 0.6515, 0.1893, 0.9057], ["O", 0.3806, 0.4971, 0.9091], ["Ga", 0.5499, 0.5544, 0.8895], ["Al", 0.1933, 0.6499, 0.9463], ["Al", 0.8366, 0.0357, 0.9469], ["N", 0.123, 0.7869, 0.8047], ["N", 0.3201, 0.6597, 0.6549], ["N", 0.2772, 0.1092, 0.9626], ["O", 0.6112, 0.787, 0.7625], ["Al", 0.0164, 0.1745, 0.6687], ["O", 0.2941, 0.5491, 0.8613], ["O", 0.7072, 0.363, 0.9569], ["Al", 0.2408, 0.6326, 0.7284], ["Al", 0.2082, 0.9739, 0.8177], ["Al", 0.9542, 0.1728, 0.7399], ["O", 0.8333, 0.6611, 0.6496], ["O", 0.2009, 0.632, 0.9081], ["O", 0.3487, 0.4671, 0.6936]]}, "structure_after_r2scan": {"lattice_angstrom": [[9.567, 5.524, 0.0], [-9.567, 5.524, 0.0], [0.0, 0.0, 45.853]], "sites_fractional": [["Ga", 0.9938, 0.4938, 0.6115], ["Ga", 0.1626, 0.8282, 0.6148], ["Ga", 0.0021, 0.9997, 0.6127], ["Ga", 0.1646, 0.3309, 0.612], ["Ga", 0.3279, 0.6639, 0.6133], ["Ga", 0.3327, 0.1673, 0.6086], ["Ga", 0.5011, 0.5025, 0.6087], ["Ga", 0.6592, 0.8313, 0.6135], ["Ga", 0.4963, 0.9988, 0.6145], ["Ga", 0.6668, 0.3335, 0.6092], ["Ga", 0.8342, 0.6676, 0.6098], ["Ga", 0.8318, 0.1621, 0.6132], ["N", 0.1608, 0.6627, 0.5987], ["N", 0.3298, 0.9966, 0.5986], ["N", 0.1642, 0.165, 0.5971], ["N", 0.3318, 0.4992, 0.5977], ["N", 0.4949, 0.8319, 0.5984], ["N", 0.4992, 0.335, 0.5962], ["N", 0.6669, 0.6705, 0.5977], ["N", 0.8314, 0.9946, 0.5996], ["N", 0.6651, 0.1619, 0.5979], ["N", 0.8345, 0.5012, 0.5963], ["N", 0.0019, 0.8353, 0.5984], ["N", 0.9965, 0.3288, 0.5977], ["Ga", 0.166, 0.6665, 0.5559], ["Ga", 0.3332, 0.9984, 0.5558], ["Ga", 0.1658, 0.1666, 0.5549], ["Ga", 0.3324, 0.5002, 0.5552], ["Ga", 0.4992, 0.8335, 0.556], ["Ga", 0.5001, 0.3336, 0.5541], ["Ga", 0.6671, 0.6683, 0.555], ["Ga", 0.8331, 0.9992, 0.5561], ["Ga", 0.6663, 0.1648, 0.5556], ["Ga", 0.8344, 0.5003, 0.5545], ["Ga", 0.0016, 0.8346, 0.5556], ["Ga", 0.9993, 0.3326, 0.5554], ["N", 0.0, 0.5, 0.5413], ["N", 0.1667, 0.8333, 0.5413], ["N", 0.0, 0.0, 0.5413], ["N", 0.1667, 0.3333, 0.5413], ["N", 0.3333, 0.6667, 0.5413], ["N", 0.3333, 0.1667, 0.5413], ["N", 0.5, 0.5, 0.5413], ["N", 0.6667, 0.8333, 0.5413], ["N", 0.5, 0.0, 0.5413], ["N", 0.6667, 0.3333, 0.5413], ["N", 0.8333, 0.6667, 0.5413], ["N", 0.8333, 0.1667, 0.5413], ["Ga", 0.0, 0.5, 0.4986], ["Ga", 0.1667, 0.8333, 0.4986], ["Ga", 0.0, 0.0, 0.4986], ["Ga", 0.1667, 0.3333, 0.4986], ["Ga", 0.3333, 0.6667, 0.4986], ["Ga", 0.3333, 0.1667, 0.4986], ["Ga", 0.5, 0.5, 0.4986], ["Ga", 0.6667, 0.8333, 0.4986], ["Ga", 0.5, 0.0, 0.4986], ["Ga", 0.6667, 0.3333, 0.4986], ["Ga", 0.8333, 0.6667, 0.4986], ["Ga", 0.8333, 0.1667, 0.4986], ["N", 0.1667, 0.6667, 0.4847], ["N", 0.3333, 1.0, 0.4847], ["N", 0.1667, 0.1667, 0.4847], ["N", 0.3333, 0.5, 0.4847], ["N", 0.5, 0.8333, 0.4847], ["N", 0.5, 0.3333, 0.4847], ["N", 0.6667, 0.6667, 0.4847], ["N", 0.8333, 1.0, 0.4847], ["N", 0.6667, 0.1667, 0.4847], ["N", 0.8333, 0.5, 0.4847], ["N", 0.0, 0.8333, 0.4847], ["N", 1.0, 0.3333, 0.4847], ["Ga", 0.1667, 0.6667, 0.442], ["Ga", 0.3333, 1.0, 0.442], ["Ga", 0.1667, 0.1667, 0.442], ["Ga", 0.3333, 0.5, 0.442], ["Ga", 0.5, 0.8333, 0.442], ["Ga", 0.5, 0.3333, 0.442], ["Ga", 0.6667, 0.6667, 0.442], ["Ga", 0.8333, 1.0, 0.442], ["Ga", 0.6667, 0.1667, 0.442], ["Ga", 0.8333, 0.5, 0.442], ["Ga", 0.0, 0.8333, 0.442], ["Ga", 1.0, 0.3333, 0.442], ["N", 0.0, 0.5, 0.428], ["N", 0.1667, 0.8333, 0.428], ["N", 0.0, 0.0, 0.428], ["N", 0.1667, 0.3333, 0.428], ["N", 0.3333, 0.6667, 0.428], ["N", 0.3333, 0.1667, 0.428], ["N", 0.5, 0.5, 0.428], ["N", 0.6667, 0.8333, 0.428], ["N", 0.5, 0.0, 0.428], ["N", 0.6667, 0.3333, 0.428], ["N", 0.8333, 0.6667, 0.428], ["N", 0.8333, 0.1667, 0.428], ["Ga", 0.0, 0.5, 0.3853], ["Ga", 0.1667, 0.8333, 0.3853], ["Ga", 0.0, 0.0, 0.3853], ["Ga", 0.1667, 0.3333, 0.3853], ["Ga", 0.3333, 0.6667, 0.3853], ["Ga", 0.3333, 0.1667, 0.3853], ["Ga", 0.5, 0.5, 0.3853], ["Ga", 0.6667, 0.8333, 0.3853], ["Ga", 0.5, 0.0, 0.3853], ["Ga", 0.6667, 0.3333, 0.3853], ["Ga", 0.8333, 0.6667, 0.3853], ["Ga", 0.8333, 0.1667, 0.3853], ["N", 0.1667, 0.6667, 0.3714], ["N", 0.3333, 1.0, 0.3714], ["N", 0.1667, 0.1667, 0.3714], ["N", 0.3333, 0.5, 0.3714], ["N", 0.5, 0.8333, 0.3714], ["N", 0.5, 0.3333, 0.3714], ["N", 0.6667, 0.6667, 0.3714], ["N", 0.8333, 1.0, 0.3714], ["N", 0.6667, 0.1667, 0.3714], ["N", 0.8333, 0.5, 0.3714], ["N", 0.0, 0.8333, 0.3714], ["N", 1.0, 0.3333, 0.3714], ["H", 0.3333, 1.0, 0.3491], ["H", 0.1667, 0.1667, 0.3491], ["H", 0.3333, 0.5, 0.3491], ["H", 0.5, 0.8333, 0.3491], ["H", 0.6667, 0.6667, 0.3491], ["H", 0.6667, 0.1667, 0.3491], ["H", 0.8333, 0.5, 0.3491], ["H", 0.0, 0.8333, 0.3491], ["H", 1.0, 0.3333, 0.3491], ["Ga", 0.0009, 0.502, 0.9986], ["Ga", 0.1656, 0.8328, 0.0015], ["Ga", 0.0068, 0.0102, 0.0001], ["Ga", 0.1718, 0.3372, 0.0006], ["Ga", 0.3394, 0.6655, 0.001], ["Ga", 0.3317, 0.1652, 0.0], ["Ga", 0.5079, 0.5006, 0.0004], ["Ga", 0.6692, 0.8339, 0.0003], ["Ga", 0.4982, 0.9992, 0.0014], ["Ga", 0.6713, 0.3369, 0.9987], ["Ga", 0.8367, 0.672, 0.9973], ["Ga", 0.8331, 0.1721, 0.0004], ["N", 0.1702, 0.6684, 0.0136], ["N", 0.333, 0.9966, 0.015], ["N", 0.1687, 0.1722, 0.0155], ["N", 0.3377, 0.5007, 0.015], ["N", 0.5041, 0.8356, 0.0142], ["N", 0.5029, 0.329, 0.014], ["N", 0.6727, 0.6727, 0.0145], ["N", 0.8342, 0.0038, 0.0132], ["N", 0.6654, 0.1677, 0.0133], ["N", 0.8364, 0.5026, 0.0136], ["N", 0.0033, 0.84, 0.0129], ["N", 0.0019, 0.3351, 0.0131], ["Ga", 0.1669, 0.6665, 0.0565], ["Ga", 0.3331, 0.9998, 0.0571], ["Ga", 0.1671, 0.1676, 0.0571], ["Ga", 0.3341, 0.4997, 0.0569], ["Ga", 0.5007, 0.8334, 0.0568], ["Ga", 0.5006, 0.3326, 0.0562], ["Ga", 0.6678, 0.6675, 0.0565], ["Ga", 0.8333, 0.0003, 0.0563], ["Ga", 0.6664, 0.1677, 0.0564], ["Ga", 0.8337, 0.5006, 0.0559], ["Ga", 0.9996, 0.8338, 0.0562], ["Ga", 0.0009, 0.3341, 0.0562], ["N", 0.0, 0.5, 0.0706], ["N", 0.1667, 0.8333, 0.0706], ["N", 0.0, 0.0, 0.0706], ["N", 0.1667, 0.3333, 0.0706], ["N", 0.3333, 0.6667, 0.0706], ["N", 0.3333, 0.1667, 0.0706], ["N", 0.5, 0.5, 0.0706], ["N", 0.6667, 0.8333, 0.0706], ["N", 0.5, 0.0, 0.0706], ["N", 0.6667, 0.3333, 0.0706], ["N", 0.8333, 0.6667, 0.0706], ["N", 0.8333, 0.1667, 0.0706], ["Ga", 0.0, 0.5, 0.1133], ["Ga", 0.1667, 0.8333, 0.1133], ["Ga", 0.0, 0.0, 0.1133], ["Ga", 0.1667, 0.3333, 0.1133], ["Ga", 0.3333, 0.6667, 0.1133], ["Ga", 0.3333, 0.1667, 0.1133], ["Ga", 0.5, 0.5, 0.1133], ["Ga", 0.6667, 0.8333, 0.1133], ["Ga", 0.5, 0.0, 0.1133], ["Ga", 0.6667, 0.3333, 0.1133], ["Ga", 0.8333, 0.6667, 0.1133], ["Ga", 0.8333, 0.1667, 0.1133], ["N", 0.1667, 0.6667, 0.1272], ["N", 0.3333, 1.0, 0.1272], ["N", 0.1667, 0.1667, 0.1272], ["N", 0.3333, 0.5, 0.1272], ["N", 0.5, 0.8333, 0.1272], ["N", 0.5, 0.3333, 0.1272], ["N", 0.6667, 0.6667, 0.1272], ["N", 0.8333, 1.0, 0.1272], ["N", 0.6667, 0.1667, 0.1272], ["N", 0.8333, 0.5, 0.1272], ["N", 0.0, 0.8333, 0.1272], ["N", 1.0, 0.3333, 0.1272], ["Ga", 0.1667, 0.6667, 0.1699], ["Ga", 0.3333, 1.0, 0.1699], ["Ga", 0.1667, 0.1667, 0.1699], ["Ga", 0.3333, 0.5, 0.1699], ["Ga", 0.5, 0.8333, 0.1699], ["Ga", 0.5, 0.3333, 0.1699], ["Ga", 0.6667, 0.6667, 0.1699], ["Ga", 0.8333, 1.0, 0.1699], ["Ga", 0.6667, 0.1667, 0.1699], ["Ga", 0.8333, 0.5, 0.1699], ["Ga", 0.0, 0.8333, 0.1699], ["Ga", 1.0, 0.3333, 0.1699], ["N", 0.0, 0.5, 0.1839], ["N", 0.1667, 0.8333, 0.1839], ["N", 0.0, 0.0, 0.1839], ["N", 0.1667, 0.3333, 0.1839], ["N", 0.3333, 0.6667, 0.1839], ["N", 0.3333, 0.1667, 0.1839], ["N", 0.5, 0.5, 0.1839], ["N", 0.6667, 0.8333, 0.1839], ["N", 0.5, 0.0, 0.1839], ["N", 0.6667, 0.3333, 0.1839], ["N", 0.8333, 0.6667, 0.1839], ["N", 0.8333, 0.1667, 0.1839], ["Ga", 0.0, 0.5, 0.2266], ["Ga", 0.1667, 0.8333, 0.2266], ["Ga", 0.0, 0.0, 0.2266], ["Ga", 0.1667, 0.3333, 0.2266], ["Ga", 0.3333, 0.6667, 0.2266], ["Ga", 0.3333, 0.1667, 0.2266], ["Ga", 0.5, 0.5, 0.2266], ["Ga", 0.6667, 0.8333, 0.2266], ["Ga", 0.5, 0.0, 0.2266], ["Ga", 0.6667, 0.3333, 0.2266], ["Ga", 0.8333, 0.6667, 0.2266], ["Ga", 0.8333, 0.1667, 0.2266], ["N", 0.1667, 0.6667, 0.2405], ["N", 0.3333, 1.0, 0.2405], ["N", 0.1667, 0.1667, 0.2405], ["N", 0.3333, 0.5, 0.2405], ["N", 0.5, 0.8333, 0.2405], ["N", 0.5, 0.3333, 0.2405], ["N", 0.6667, 0.6667, 0.2405], ["N", 0.8333, 1.0, 0.2405], ["N", 0.6667, 0.1667, 0.2405], ["N", 0.8333, 0.5, 0.2405], ["N", 0.0, 0.8333, 0.2405], ["N", 1.0, 0.3333, 0.2405], ["H", 0.3333, 1.0, 0.2628], ["H", 0.1667, 0.1667, 0.2628], ["H", 0.3333, 0.5, 0.2628], ["H", 0.5, 0.8333, 0.2628], ["H", 0.6667, 0.6667, 0.2628], ["H", 0.6667, 0.1667, 0.2628], ["H", 0.8333, 0.5, 0.2628], ["H", 0.0, 0.8333, 0.2628], ["H", 1.0, 0.3333, 0.2628], ["O", 0.2113, 0.3428, 0.96], ["O", 0.0412, 0.191, 0.7072], ["O", 0.3845, 0.7869, 0.8009], ["O", 0.85, 0.2553, 0.7393], ["O", 0.5993, 0.0278, 0.7627], ["N", 0.8319, 0.1513, 0.6563], ["Al", 0.8414, 0.652, 0.7322], ["Al", 0.4148, 0.2278, 0.7217], ["Al", 0.6675, 0.2225, 0.8638], ["O", 0.9946, 0.0656, 0.9611], ["O", 0.8835, 0.7494, 0.7679], ["O", 0.1287, 0.0369, 0.7542], ["N", 0.0333, 0.9804, 0.811], ["Al", 0.6895, 0.9456, 0.7779], ["N", 0.6978, 0.7074, 0.8792], ["Al", 0.9806, 0.7428, 0.9327], ["O", 0.9799, 0.4572, 0.6531], ["Al", 0.3072, 0.9784, 0.9471], ["O", 0.9316, 0.6002, 0.9061], ["Al", 0.8529, 0.8785, 0.8935], ["O", 0.7347, 0.7619, 0.8162], ["N", 0.5207, 0.4984, 0.9607], ["Al", 0.4622, 0.522, 0.7288], ["O", 0.0328, 0.026, 0.6547], ["O", 0.8497, 0.0346, 0.9087], ["Al", 0.9544, 0.4493, 0.7351], ["N", 0.108, 0.5866, 0.762], ["O", 0.8053, 0.167, 0.9586], ["Al", 0.4416, 0.3976, 0.821], ["O", 0.7268, 0.4131, 0.861], ["Al", 0.1806, 0.9346, 0.7305], ["O", 0.9242, 0.3285, 0.909], ["N", 0.0169, 0.7888, 0.7146], ["O", 0.861, 0.9406, 0.8573], ["Ga", 0.6309, 0.6295, 0.7873], ["N", 0.4898, 0.7854, 0.8509], ["Al", 0.5189, 0.1869, 0.6707], ["O", 0.7206, 0.9987, 0.8138], ["Al", 0.2373, 0.7637, 0.7817], ["O", 0.6674, 0.8797, 0.9583], ["Al", 0.6717, 0.4926, 0.6682], ["N", 0.3041, 0.0609, 0.7029], ["Al", 0.1081, 0.4164, 0.8424], ["Al", 0.0966, 0.4281, 0.7838], ["Al", 0.739, 0.4175, 0.8221], ["O", 0.6902, 0.2399, 0.821], ["Al", 0.6691, 0.8201, 0.8475], ["O", 0.5616, 0.6791, 0.7054], ["O", 0.0968, 0.3012, 0.7586], ["Al", 0.4193, 0.9014, 0.8349], ["Al", 0.9621, 0.7141, 0.6781], ["Al", 0.3291, 0.8263, 0.6727], ["N", 0.4919, 0.0029, 0.6571], ["Ga", 0.535, 0.815, 0.7261], ["N", 0.1682, 0.3281, 0.6535], ["N", 0.0958, 0.4704, 0.7079], ["N", 0.538, 0.2153, 0.7483], ["Al", 0.1733, 0.1749, 0.9455], ["O", 0.3433, 0.1865, 0.6497], ["Al", 0.7949, 0.5835, 0.8806], ["Al", 0.8078, 0.1764, 0.8222], ["Al", 0.3693, 0.4986, 0.9476], ["O", 0.5077, 0.0521, 0.8602], ["N", 0.3544, 0.6604, 0.959], ["Al", 0.9025, 0.8356, 0.8333], ["O", 0.9264, 0.7078, 0.8529], ["O", 0.1993, 0.0453, 0.8535], ["Al", 0.4844, 0.0162, 0.8974], ["O", 0.5006, 0.3373, 0.6894], ["Al", 0.7695, 0.2714, 0.9337], ["Al", 0.6769, 0.507, 0.9457], ["Al", 0.9273, 0.1896, 0.8855], ["N", 0.0911, 0.2566, 0.862], ["Al", 0.3543, 0.349, 0.6672], ["Al", 0.378, 0.6442, 0.8236], ["Al", 0.3332, 0.7034, 0.8791], ["O", 0.7917, 0.5683, 0.697], ["N", 0.671, 0.3399, 0.6494], ["N", 0.8361, 0.6678, 0.9575], ["Al", 0.4941, 0.8333, 0.9455], ["O", 0.4275, 0.3969, 0.861], ["O", 0.8646, 0.0129, 0.7613], ["Al", 0.1252, 0.1434, 0.8344], ["Ga", 0.1897, 0.0085, 0.6701], ["Al", 0.9615, 0.6325, 0.7806], ["Al", 0.2007, 0.3722, 0.7229], ["Al", 0.4538, 0.0524, 0.7727], ["Al", 0.4756, 0.6538, 0.6712], ["O", 0.2108, 0.2027, 0.9074], ["Al", 0.2681, 0.3594, 0.8815], ["O", 0.3274, 0.0046, 0.9093], ["O", 0.4594, 0.8489, 0.9083], ["N", 0.8353, 0.4994, 0.752], ["O", 0.2927, 0.9103, 0.7567], ["O", 0.3791, 0.0177, 0.8091], ["Al", 0.8079, 0.3078, 0.666], ["O", 0.9762, 0.3041, 0.8103], ["Ga", 0.2404, 0.2281, 0.7705], ["N", 0.3365, 0.3223, 0.7374], ["O", 0.1623, 0.7967, 0.9534], ["O", 0.5128, 0.5135, 0.6513], ["N", 0.1548, 0.8251, 0.6573], ["Al", 0.0551, 0.6632, 0.8384], ["O", 0.6759, 0.2234, 0.6949], ["O", 0.4557, 0.9641, 0.9604], ["Al", 0.6448, 0.4023, 0.7624], ["O", 0.62, 0.5469, 0.7472], ["O", 0.8047, 0.1802, 0.8607], ["Al", 0.6556, 0.9969, 0.6707], ["N", 0.3625, 0.7817, 0.7098], ["O", 0.0327, 0.5089, 0.9595], ["O", 0.0275, 0.5065, 0.8589], ["N", 0.6128, 0.4425, 0.8008], ["Ga", 0.1772, 0.0219, 0.8932], ["O", 0.9113, 0.5299, 0.8123], ["O", 0.3252, 0.5472, 0.7435], ["O", 0.2487, 0.778, 0.8549], ["O", 0.6197, 0.8267, 0.6545], ["Al", 0.6635, 0.1487, 0.7306], ["O", 0.2042, 0.5219, 0.8119], ["Al", 0.9696, 0.936, 0.7736], ["Al", 0.1507, 0.4847, 0.6688], ["O", 0.6648, 0.9934, 0.7098], ["O", 0.6558, 0.4844, 0.9079], ["Al", 0.0162, 0.5071, 0.897], ["O", 0.4627, 0.561, 0.8084], ["N", 0.009, 0.8896, 0.9098], ["N", 0.2714, 0.2524, 0.8094], ["O", 0.6407, 0.1771, 0.9058], ["O", 0.3728, 0.4888, 0.9093], ["Ga", 0.5403, 0.5391, 0.8896], ["Al", 0.1875, 0.6427, 0.946], ["Al", 0.8309, 0.029, 0.9467], ["N", 0.1111, 0.7762, 0.8048], ["N", 0.3142, 0.6539, 0.6549], ["N", 0.2695, 0.1018, 0.9628], ["O", 0.6005, 0.7799, 0.7623], ["Al", 0.0094, 0.1681, 0.6688], ["O", 0.2785, 0.5298, 0.862], ["O", 0.7014, 0.3551, 0.9572], ["Al", 0.2328, 0.6257, 0.7287], ["Al", 0.1963, 0.9626, 0.8177], ["Al", 0.945, 0.1651, 0.7398], ["O", 0.8276, 0.6555, 0.6496], ["O", 0.1913, 0.6209, 0.908], ["O", 0.3419, 0.4611, 0.6935]]}, "definitions": "The barrier for holes is the channel's valence edge less the insulator's, and that for electrons is the insulator's conduction edge less the channel's. By our own rule, the glass's valence edge passes over one filled level for every 20 anions, which in oxides usually puts it 0.2 to 0.7 eV under the highest, and with nitrogen can put it further. Its conduction edge passes over up to as many empty levels that are spread over fewer than ten atoms.", "run_times": ["r²SCAN and HSE06 on the channel's crystal (4 atoms): 11 s on 16 vCPUs (Intel Xeon).", "melt, quench and vibrations of the glass with PET-MAD, 6 runs (129 atoms): 2,273 to 2,385 s each on 4 vCPUs (AMD EPYC).", "r²SCAN relaxation of the glass in the DFT code, 6 runs (129 atoms): 110 to 417 s each on 16 vCPUs (AMD EPYC, Intel Xeon).", "levels of the glass in the DFT code, once with HSE06 and twice with dielectric-dependent PBE0, 6 runs (129 atoms): 195 to 565 s each on 16 vCPUs (Intel Xeon).", "melt and quench of the insulator on the channel with PET-MAD, 10 runs (314 atoms): 904 to 1,890 s each on 16 vCPUs (AMD EPYC, Intel Xeon).", "r²SCAN relaxation of the stack in the DFT code, 10 runs (404 atoms): 297 to 702 s each on 16 vCPUs (AMD EPYC, Intel Xeon)."]}